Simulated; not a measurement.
{"property": "adsorption energy", "adsorbate": "CH3F", "adsorbate_name": "fluoromethane", "adsorbate_formula": "CH3F", "surface": "Ir(111), with a quarter layer of O in fcc hollows (2×2)", "series": ["Adsorption of the fluoromethanes on Ir(111), with a quarter layer of O in fcc hollows (2×2), changing the number of F", "Adsorption of compounds of C on Ir(111), with a quarter layer of O in fcc hollows (2×2), changing the ligands"], "definition": "The energy of the slab with one adsorbate, less those of the relaxed clean slab and the free adsorbate, so that a negative one means binding. It has no zero-point, thermal or spin–orbit term.", "method": "Plane-wave PAW DFT in our DFT code, with a dipole correction and Gaussian smearing of 0.2 eV, extrapolated to none. r²SCAN+rVV10 relaxed the slabs at a cutoff of 570 eV with a shifted 2×2 mesh, and their energies are single points with a shifted 3×3 mesh. rev-vdW-DF2 and vdW-DF2 each relaxed the lowest structure and its references again, with no search of its own (so a looser form may be lower in it) and with the slab scaled to its own lattice, at 510 eV (570 for vdW-DF2). VASP 6.6.1 repeated the main single points at 600 eV, from two starts of the spins and with a free moment. Its slabs had real-space projectors, and each of their starts began with a rough run in RPBE. The free adsorbate is in a box, at Γ with 0.01 eV of smearing. Our DFT code's cutoffs are the middle of a smooth edge, and its single points have its search for lower electronic states. The slab's runs have no spin.", "slab": "The slab was cut from the bulk crystal, with 4 atomic layers. The lowest 2 are held at the bulk's places. Its cell has 64 Ir and 4 O, and one adsorbate on one side, which is 0.98 per nm².", "search": "The learned potential PET-MAD with D3 and another learned potential proposed poses from 208 starts and 48 further moves. DFT took a few steps in 10 trials, and went on to relax 4. The search was for the whole molecule, and didn't look for its reactions, whose products may lie much lower. Starts were put in contact, so a barrier may lie between the gas and a structure here.", "known_errors": "This sort of face wasn't checked against measurements. On others r²SCAN+rVV10 mostly bound small adsorbates too strongly, with mean errors of 23% for atoms, radicals and CO on bare metals, 31% for other molecules there and 41% on bare conducting compounds. Against the RPA on its own structures, on Cu, Ru, Mo and TiN, r²SCAN+rVV10 bound molecules more strongly by 0.42 eV on average (44%, in 38 cases), and atoms and radicals by 0.45 eV (12%, in 17). rev-vdW-DF2 did so by 21% and 13%. In 70 random cases, two searches that were at least as thorough as this one differed by over 0.05 eV in five (by up to 1.2 eV, or about 50%), and in a sixth only one of them found a minimum with the molecule whole. So a lower structure is missed in a few per cent or more. In 25 cases, 1.3 to 2 times the area moved the energy by 0.02 eV on average (1%), and 0.19 at most. On ten metallic faces two more held layers moved CO's and O's energies by 0.06 eV on average (2%), and by 0.13 at most. ", "adsorption_energy_eV": {"r²SCAN+rVV10": -0.49, "rev-vdW-DF2": -0.34, "vdW-DF2": -0.33, "r²SCAN+rVV10 in VASP": -0.48}, "agreement": "The 3 functionals agree on the sign. They span 0.16 eV, or 33% of r²SCAN+rVV10's value.", "in_r²SCAN+rVV10": {"geometry": {"about": "A bond here is a distance within 0.4 Å of the sum of two covalent radii, or 0.3 Å with H, and a partial one within about 0.7 Å.", "binding": "Its F is near enough to the surface's Ir for a long or partial bond.", "bonds_to_the_surface": {"adsorbate F (which had bonds to 1 C) to surface Ir": {"ang": [2.43], "bond_index_ICOBI": [0.08]}}, "height_of_its_lowest_F_over_the_outermost_O_ang": 1.17, "its_most_changed_bonds_free_and_adsorbed_ang": {"C–F": [[1.386, 1.42]], "C–H": [[1.091, 1.088], [1.09, 1.088], [1.09, 1.088]]}, "largest_move_in_the_slab_but_for_H_ang": {"Ir": 0.02}, "shortest_distance_to_its_periodic_images_ang": 8.95}, "parts_of_the_energy_eV": {"straining_the_slab": 0.02, "straining_the_adsorbate": 0.02, "joining_the_two_in_those_shapes": -0.53}, "rVV10's_term_within_the_whole_eV": -0.22, "bader_charges_e": {"net_on_the_adsorbate's_atoms": 0.02, "at_its_closest_bonds_before_and_after": {"adsorbate F (which had bonds to 1 C)": [-0.67, -0.66], "surface Ir": [-0.06, 0.06]}}, "dipole_of_the_free_adsorbate_debye": 1.76, "work_function_clean_and_covered_eV": [5.76, 5.06], "d_band_centre_of_the_clean_site_from_the_fermi_level_eV": {"Ir": -2.27}, "vibrations": {"about": "Harmonic and unscaled. The slab is fixed. Modes against the surface are rough, and those under 100 cm⁻¹ aren't listed.", "free_per_cm": [3110, 3108, 3020, 1490, 1489, 1478, 1195, 1195, 1053], "adsorbed_per_cm": [3155, 3154, 3044, 1475, 1474, 1458, 1181, 1180, 946, 183, 127, 125], "change_of_zero_point_energy_on_adsorption_eV": 0.03}, "structure": {"about": "In Å, from the slab's nearest atom, with z along the outward normal.", "cell_ang": [[10.844, 0.0, 0.0], [-5.422, 9.391, 0.0], [0.0, 0.0, 25.0]], "adsorbate": ["C 0.86 -0.48 3.29", "H 1.80 0.02 3.09", "H 0.92 -1.55 3.08", "H 0.51 -0.29 4.31", "F -0.12 0.07 2.42"], "nearest_atoms_of_the_slab": ["Ir 0.00 0.00 0.00", "O 2.70 1.57 1.26", "O -0.01 -3.12 1.26", "Ir 1.42 -2.32 0.04", "Ir 2.72 -0.07 0.04", "O -2.71 1.56 1.24", "Ir -1.30 2.39 0.05", "Ir -2.72 -0.07 0.05", "Ir 1.29 2.39 0.05", "Ir -1.43 -2.32 0.05"]}}, "as_the_other_functionals_relaxed_it": {"rev-vdW-DF2": {"lattice_longer_by_percent": 0.6, "distance_from_its_F_to_Ir_ang": 2.56}, "vdW-DF2": {"lattice_longer_by_percent": 4.0, "binding": "No atom of it is within bonding distance of the surface, and it has no ordinary hydrogen bond.", "distance_from_its_F_to_Ir_ang": 2.75}}, "orbital_levels_from_the_vacuum_eV": {"about": "An empty level within 1.2 eV of the vacuum is left out.", "r²SCAN+rVV10": {"free_adsorbate": {"highest_filled": -8.42}}}, "runs_below": "They are those on the slab with its adsorbate, and any that ran out of memory. The references' had like inputs, and are left out with their warnings. The first steps were stopped after six on purpose, which our DFT code can call a failure.", "run_times": ["relaxations with a learned potential, and not DFT (73 atoms): 8 s on one shared H100.", "search for poses with the learned potential PET-MAD-S 1.6.0 and D3 (73 atoms): 576 s on 16 vCPUs (Intel Xeon).", "r²SCAN+rVV10 first steps from several poses in our DFT code, 3 runs (73 atoms): 760 to 821 s each on 8 vCPUs (AMD EPYC, Intel Xeon).", "r²SCAN+rVV10 relaxation in our DFT code, 4 runs (73 atoms): 128 to 415 s each on 8 vCPUs (AMD EPYC, Intel Xeon).", "r²SCAN+rVV10 forces at displaced structures, for vibrations, in our DFT code (73 atoms): 1,787 s on 8 vCPUs (AMD EPYC).", "run in our DFT code that needed more memory: 541 s on 8 vCPUs (AMD EPYC).", "r²SCAN+rVV10 single point in our DFT code (73 atoms): 637 s on 16 vCPUs (Intel Xeon).", "r²SCAN+rVV10 single point in our DFT code (73 atoms): 688 s on 8 vCPUs (Intel Xeon).", "rev-vdW-DF2 relaxation in our DFT code (73 atoms): 224 s on 8 vCPUs (AMD EPYC).", "rev-vdW-DF2 single point in our DFT code (73 atoms): 159 s on 8 vCPUs (AMD EPYC).", "vdW-DF2 relaxation in our DFT code (73 atoms): 1,379 s on 8 vCPUs (Intel Xeon).", "vdW-DF2 single point in our DFT code (73 atoms): 124 s on 8 vCPUs (AMD EPYC)."]}